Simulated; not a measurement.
{"formula": "Y2Ti2O7", "space_group": "Fd-3m", "property": "the elastic constants, and the bulk, shear and Young's moduli", "method": {"name": "small strains, starting from the crystal as relaxed in LAK", "program": "VASP 6.6.1", "run_in": "LAK", "as_run": ["VASP strained the relaxed crystal, in LAK."], "in_general": "The cell is strained slightly along each independent direction, its atoms are relaxed, and the elastic constants are read from the stresses, in the ground state's own method and magnetic order. The moduli are Hill's means for a dense polycrystal at 0 K. They say how a perfect crystal gives at first, and nothing of when it yields or breaks. Our DFT code, VASP or ABINIT gives the forces and stresses, and our own scripts fit the constants to them. Outside our DFT code they also relax the atoms, and they correct VASP's stress for its cutoff."}, "notes": ["VASP strained the relaxed crystal, in LAK."], "structure": {"origin_choice": 2, "cell": {"a": 10.174}, "sites": [["Y", "16c", 0, 0, 0], ["Ti", "16d", 0.5, 0.5, 0.5], ["O", "8a", 0.125, 0.125, 0.125], ["O", "48f", 0.4208, 0.125, 0.125]], "relaxed_in": "LAK", "starting_structure": "a measured one from the Crystallography Open Database"}, "values": {"bulk_modulus_in_GPa": 199, "shear_modulus_in_GPa": 109, "Young's_modulus_in_GPa": 276}, "notes_on_the_results": {"notes": ["Elastic constants in GPa (atoms relaxed under strains of about 1%): C₁₁ = 357, C₁₂ = 121, C₄₄ = 103.", "A polycrystal, by Hill's mean: bulk modulus 199 GPa, shear modulus 109 GPa, Young's modulus 276 GPa, Poisson's ratio 0.27."]}, "run_times": {"this_calculation": ["The learned potential PET-OMat, finite-difference Hessian to precondition DFT's relaxation, 2 runs (22 atoms): 9 to 11 s each on 4 vCPUs (AMD EPYC).", "VASP, LAK relaxation in a fixed cell for the elastic constants, 2 runs (22 atoms, 4×4×4 k-mesh, 3 steps): 8.2 to 14 min each on 16 vCPUs.", "Together these used 5.9 vCPU-hours."]}}